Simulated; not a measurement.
{"formula": "Sc2CuAl", "space_group": "P4/mmm", "property": "plasma frequency and Fermi velocity", "method": {"name": "r²SCAN", "program": "The DFT code and BoltzTraP2 26.3.1", "known_error": "In our tests on 28 metals, its plasma frequencies missed the measured ones by 13% in the median and were mostly too high, most of all in the magnets Fe and FeSn, at 1.7 and 2.6 times the measured."}, "notes": ["BoltzTraP2 interpolated the bands from 654 irreducible k-points. The sums over the Fermi surface are at 300 K, without spin–orbit coupling. The plasma frequency is Drude's, unscreened. All electrons are taken to have one mean free path λ, which isn't calculated. Correlations that make electrons heavier are left out."], "caution": "The crystal's structure or ground state is in some doubt; see the notes after the results.", "values": {"plasma_frequency_eV": 4.05, "rms_fermi_velocity_1e5_m_per_s": 4.21, "resistivity_times_mean_free_path_1e-16_ohm_m2": 13.7, "lowest_plasma_frequency_eV": 4.03, "highest_plasma_frequency_eV": 4.09, "resistivity_times_mean_free_path_along_best_axis_1e-16_ohm_m2": 12.8, "resistivity_times_mean_free_path_along_worst_axis_1e-16_ohm_m2": 14.2}, "structure": {"cell": {"a": 3.247, "c": 6.915}, "sites": [["Sc", "2g", 0, 0, 0.2313], ["Cu", "1c", 0.5, 0.5, 0], ["Al", "1d", 0.5, 0.5, 0.5]], "relaxed_in": "r²SCAN", "starting_structure": "a calculated one from the Alexandria database"}, "ground_state": {"method": "r²SCAN", "program": "dft", "energy_above_hull_meV_per_atom": 13, "magnetic_order": "none"}, "notes_on_the_results": {"notes": ["The plasma frequency is 4.03 eV in the ab plane and 4.09 along c, with a root mean square of 4.05. On their own k-mesh, these sums have 0.65 states per eV and atom at the Fermi level.", "The resistivity times λ is 14.2 × 10⁻¹⁶ Ω m² in the ab plane and 12.8 along c, with a harmonic mean of 13.7.", "The remaining notes are on the crystal's structure and ground state.", "Learned potentials relaxed some other structures of this formula and put them higher, and DFT didn't calculate them, so one may still be lower."]}, "run_times": {"this_property": ["r²SCAN single point with band energies, 5 runs (4 atoms, 576 k-points): from 8 s (bands at 105 k-points) to 14 s (bands at 654 k-points) on 4 vCPUs (AMD EPYC), summing to 57 s.", "BoltzTraP2, band interpolation and Boltzmann transport, 3 runs (4 atoms, 4 bands): from 6 s (105 irreducible k-points) to 10 s (654 irreducible k-points) on 4 vCPUs (AMD EPYC), summing to 22 s.", "Together these used 5.3 vCPU-minutes."]}}